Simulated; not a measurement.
{"formula": "Sr2GaGeP", "space_group": "P2_1/m", "property": "spin–orbit splittings at the band edges", "method": {"name": "r²SCAN with spin–orbit coupling", "program": "dft", "known_error": "In our tests on 11 semiconductors with no atom heavier than tellurium, r²SCAN's split-off energies were typically 5% under the measured ones (in Carrier and Wei, arXiv:cond-mat/0403409), while its gaps are usually too narrow, and its spin splittings have had only one test against measurement (Sakano et al., arXiv:1205.3005)."}, "notes": ["The bands, and so the gap, were made self-consistent with spin–orbit coupling, with no atom moved.", "The crystal has an inversion, which with time reversal keeps every level twofold, so no band's spins are split.", "Coordinates of k are in the reciprocal axes of the conventional cell."], "caution": "The crystal's structure or ground state is in some doubt; see the notes after the results.", "structure": {"cell": {"a": 7.449, "b": 4.237, "c": 9.319, "beta": 107.41}, "sites": [["Sr", "2e", 0.1858, 0.25, 0.4024], ["Sr", "2e", 0.2316, 0.25, 0.9653], ["Ga", "2e", 0.5038, 0.25, 0.7346], ["Ge", "2e", 0.6855, 0.25, 0.301], ["P", "2e", 0.8239, 0.25, 0.8232]], "relaxed_in": "r²SCAN+rVV10", "starting_structure": "a calculated one, made by putting other elements into a structure from the Materials Project or the Crystallography Open Database and relaxing it with the learned potential PET-OMat"}, "values": {"r²SCAN_gap_without_the_coupling_eV": 0.14, "r²SCAN_gap_with_the_coupling_eV": 0.14, "valence_top_at": "Γ", "conduction_bottom_at": "near k = (0.32, 0.46, −0.26)", "valence_spin_splitting_meV": 0, "valence_spin_splitting_coefficient_α_eV_Å": 0, "conduction_spin_splitting_meV": 0, "conduction_spin_splitting_coefficient_α_eV_Å": 0}, "ground_state": {"method": "r²SCAN+rVV10", "program": "dft", "energy_above_hull_meV_per_atom": 47, "magnetic_order": "none"}, "notes_on_the_results": {"notes": ["Without the coupling, neither edge is a threefold level that lies clear of the other bands, so no split-off energy is given.", "The remaining notes are on the crystal's structure and ground state.", "In r²SCAN+rVV10, a gap as narrow as this crystal's is often half the real one, or less."]}, "run_times": {"this_property": ["r²SCAN single point, 2 runs (10 atoms): 9 s (36 k-points) and 24 s (144 k-points) on 4 vCPUs (AMD EPYC).", "r²SCAN single point with band energies (10 atoms, 90 k-points, bands at 118 k-points): 14 s on 16 vCPUs (AMD EPYC).", "r²SCAN single point with band energies, 2 runs (10 atoms, 90 k-points): 14 s (bands at 10 k-points) and 20 s (bands at 36 k-points) on 4 vCPUs (AMD EPYC).", "r²SCAN+SOC single point with band energies (10 atoms, 48 k-points, with a search for the band edges over many further k-points): 13 s on 16 vCPUs (AMD EPYC).", "Together these used 12 vCPU-minutes."]}}